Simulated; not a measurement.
{"fragment": "CHC", "formula": "C2H", "face": "Ti₅Si₃(0001)", "about": "Part of a network of reactions for the thermal atomic layer deposition of Ti5Si3 on itself. The slab was cut from the crystal at rev-vdW-DF2's lattice (a = 7.444, c = 5.105 Å), and is 7.7 Å thick, with its lowest 53% of atoms held and Si and Ti outermost. In rev-vdW-DF2 it had the lowest surface energy of 13 endings of 3 low-index faces that aren't polar, each in its smallest cell, at chemical potentials midway between those of the film's equilibria with its two neighbouring solids. It's a magnet in rev-vdW-DF2, with up to 0.3 μB on an atom, and the learned potentials that proposed its structures take no spin. In rev-vdW-DF2's tests of this slab with Cl, CO and an adatom, a finer k-mesh than the energies' moved an energy of adsorption by up to 0.005 eV (0.2%), and more held layers by 0.08 eV (3.8%), where the percentages are of those energies' mean size. The moments lie in the slab's held underside, and the calculated crystal has none. They vary by a few μB a cell with the method and the k-mesh, at little cost in energy. r²SCAN+rVV10 would make the clean slab a stronger magnet, and 10 meV an atom lower than without spin, but that state isn't used.", "method": "Plane-wave PAW DFT. rev-vdW-DF2 made the structures and vibrations, from starts that learned potentials proposed, and r²SCAN+rVV10, optB88-vdW and RPBE are single points on those structures. optB88-vdW is close kin to rev-vdW-DF2, so their agreement shows little, and RPBE has no dispersion, so it binds large fragments too weakly. A star marks what is adsorbed. Each fragment is alone in its cell on a clean face, where a film that grows is crowded and rough. Energies are electronic, with no zero-point energy unless they say so. The slab is Ti54Si36, with its lowest 48 atoms held, in a cell of 1.44 nm² by 22.5 Å, with a dipole correction. Its k-mesh is 2×2 shifted for structures and 3×3 shifted for energies, which are extrapolated from a Gaussian smearing of 0.2 eV. Each energy had a search for lower electronic states. rev-vdW-DF2's also tested for a magnet, and the other methods have spin only where it found one. Free molecules and solids were relaxed in rev-vdW-DF2 too, in cells and meshes of their own, and each method has one cutoff for them and the slab. Atoms count as bonded within 1.22 times the sum of their covalent radii plus 0.1 Å, and hollows of different stacking aren't told apart. Wavenumbers are with the slab held still, so by the reduced mass the stretch of a bond to one of its atoms is too low, by up to about half where that atom is much the lighter.", "search": "The learned potential PET-MAD relaxed 40 starts, which were made by docking it at random sites. It then tried 16 changes to the lowest. Another learned potential relaxed 96 more starts. DFT relaxed 2 of the proposed structures.", "known_errors": ["Against 9 binding energies of H, O and small molecules on Ru, Rh and Ir, derived from measurements, the mean absolute error was 0.33 eV (29% of the mean size) in rev-vdW-DF2, 0.49 (43%) in r²SCAN+rVV10, 0.33 (29%) in optB88-vdW and 0.29 (25%) in RPBE. In rev-vdW-DF2, all of them were too strong. RPBE's error is mostly that of NH₃ and two alkanes, which it binds too weakly or not at all. In rev-vdW-DF2, 7 differences between them of over 0.2 eV (0.61 on average) were 25% off, and 100% had the right sign. So rev-vdW-DF2 missed our pass mark (0.2 eV and 25%, with differences under 50% off and 85% right in sign). Trends between faces are barely tested. No measured case had a halogen, a precursor or a large ligand, or was on Mo or a compound.", "A random 75 early fragments were searched again, about three times as hard and from another seed. In rev-vdW-DF2 that found a state over 0.1 eV lower (3% of a mean formation energy) in 6 of them, by at most 0.8 eV. The larger ones among them had had about 50 to 65 starts on PET-MAD, where later ones have 112."], "first_starts_that_became_something_else_on_PET-MAD": {"C2* + H*": 1}, "formation_energy_eV": {"reaction": "2 CH4(g) → CHC* + 3.5 H2(g)", "rev-vdW-DF2": 0.86, "r²SCAN+rVV10": 1.06, "optB88-vdW": 0.9, "RPBE": 1.67, "range": "0.81 eV, 72% of their mean size (0.20 eV without RPBE)", "signs": "agree"}, "in_rev-vdW-DF2": {"bonded": "C to 3 Ti; C to 1 Si and 2 Ti", "bonds_to_the_slab_Å": {"C1–Ti(s)": [1.96, 2.14, 2.14], "C2–Si(s)": [1.97], "C2–Ti(s)": [2.24, 2.24]}, "own_bonds_Å": {"C1–C2": 1.41, "C2–H3": 1.1}, "bader_charge_e": -1.93, "bader_charges_e": {"C1": -1.03, "C2": -0.96, "H3": 0.06}, "work_function_eV": {"clean": 4.54, "with_it": 4.55}, "d_band_centre_of_the_bonded_atoms_when_clean_eV": 0.95, "moment_of_the_cell_μB": {"clean": 2.07, "with_it": 0.98}, "largest_move_of_a_slab_atom_Å": 0.26, "wavenumbers_cm-1": "338 385 437 496 561 733 1043 1218 2973", "poses_and_their_eV_above_it_on_the_structures_mesh": [["C to 3 Ti; C to 1 Si and 2 Ti", 0.0], ["C to 1 Si and 2 Ti; C to 3 Ti", 0.29]], "structure_Å": "C1 0.00 0.00 0.94; C2 0.00 1.36 1.31; H3 0.00 1.70 2.36; Ti(s) 0.00 -1.66 -0.09; Ti(s) -1.60 0.87 -0.17; Ti(s) 1.60 0.87 -0.17; Si(s) 0.00 2.86 0.03"}, "doubts": ["Some of these results are doubtful; see the notes after them."], "notes_on_the_results": {"doubts": ["It has no spin in r²SCAN+rVV10, which would make the slab a stronger magnet. Its energy includes rev-vdW-DF2's change with spin less the clean slab's, of -0.01 eV.", "It had the program's warning on its electronic state: unconfirmed state."]}, "run_times": ["a search for a fragment's poses with the learned potential PET-MAD (93 atoms): 203 s on 16 vCPUs (AMD EPYC).", "relaxations with a learned potential, and not DFT (93 atoms): 15 s on one shared H100.", "rev-vdW-DF2 relaxation of a slab, 3 runs (90 to 93 atoms): 360 to 869 s each on 16 vCPUs (AMD EPYC, Intel Xeon).", "rev-vdW-DF2 single point on a slab, with a search for lower electronic states, 5 runs (90 to 93 atoms): 51 to 3,208 s each on 16 vCPUs (AMD EPYC, Intel Xeon).", "r²SCAN+rVV10 single point on a slab, with a search for lower electronic states, 2 runs (90 to 93 atoms): 187 to 218 s each on 16 vCPUs (AMD EPYC).", "optB88-vdW single point on a slab, with a search for lower electronic states, 2 runs (90 to 93 atoms): 1,408 to 1,603 s each on 16 vCPUs (AMD EPYC, Intel Xeon).", "RPBE single point on a slab, with a search for lower electronic states, 2 runs (90 to 93 atoms): 799 to 1,246 s each on 16 vCPUs (AMD EPYC, Intel Xeon).", "rev-vdW-DF2 force constants of an adsorbate by finite differences in the DFT code (93 atoms): 706 s on 16 vCPUs (Intel Xeon)."]}